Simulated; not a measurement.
{"formula": "Al7BN8", "space_group": "Cm", "property": "a dopant's or impurity's charge states, levels and formation energy", "of": {"defect": "Li on B's site"}, "series": ["Guests on B's site in Al7BN8 (Cm)", "Li on B's site in different crystals"], "results": {"r²SCAN": {"method": {"name": "r²SCAN supercell at one k-point, searched from several starting structures in PBEsol, corrected for its size, and set against HSE06's band edges, with the energies of the states that are stable or nearly so from a larger supercell of 240 atoms", "program": "VASP 6.6.1 for the supercells and the alignment of the band edges, and our DFT code for the host's permittivities, gap in HSE06 and competing phases, with our own scripts for the search, the relaxations and the size correction", "known_error": "As it's run here, against 16 measured levels of s and p elements on a site (12 in Si or Ge), this method was 0.09 eV off on average, or 7% of the gap (34% at worst), where guessing mid-gap is 31% off. That passed our mark. It gave no value for 2 more. The tests of the method as it's run here weren't blind: the calculation, and our rules for which values count, were refined after results on those cases had been seen, though nothing was fitted to them. Localised holes have come out as much as 0.8 eV too deep, which for Zn in Ga₂O₃ was 108% of the measured depth. Formation energies were checked only for 8 interstitial 3d metals in Si, and were 0.43 eV (16%) from measured ones on average, and mostly too low.", "formation_energies": "They are VASP's, all lowered by 0.06 eV, which is our DFT code's difference from it on single points at a charge of −2, each with its own elements. That is because VASP's PAW files here are lighter."}, "values": {"host_band_gap_in_HSE06_eV": 5.08, "stable_charges": [4, -1, -2], "further_charges_may_be_stable": true, "transition_levels": [{"charges": "+4/-1", "above_valence_band_eV": null, "below_conduction_band_eV": null}, {"charges": "-1/-2", "rests_on": "the carrier's orbital in the distorted cell without it, which avoids self-interaction", "above_valence_band_eV": 1.75, "below_conduction_band_eV": 3.33, "kind": "hole localised at the defect"}], "formation_energy_with_fermi_level_at_valence_band_top_eV": {"+4": 0.88, "+3": 1.26, "+2": 1.7, "+1": 2.22, "-1": 2.68, "-2": 4.43}, "formation_energy_with_fermi_level_in_mid_gap_eV": -0.66, "growth_for_these_energies": {"favours_the_defect": "most", "chemical_potentials_from_elements_at_0_K_eV": {"Li": -0.66, "B": -1.72}, "in_equilibrium_with": ["the phases into which the crystal would decompose, in its place", "N₂ gas at 1000 K and 1 bar", "solid Li₃BN₂ from the Materials Project", "solid BN from the Materials Project"]}, "unpaired_electrons": {"+4": 0, "-1": 1, "-2": 0}, "capture_of_a_carrier": {"charge_before": -1, "captures": "electron", "zero_phonon_line_eV": 3.33, "relaxation_energy_eV": 0.78, "mean_phonon_energy_meV": 81, "huang_rhys_factor": 9.6, "classical_barrier_to_nonradiative_capture_eV": 2.1, "emission_width_at_300_K_eV": 0.62}}, "bader_charges": {"method": "Bader's partition of r²SCAN's density in our DFT code, on VASP's structures and spins, in units of e. They are usually much smaller than formal charges.", "by_the_cell's_charge": {"+4": {"guest": 0.88, "atom_that_it_replaces": 2.16, "nearest_neighbours": [{"element": "N", "count": 3, "mean_charge": -1.54, "in_the_perfect_crystal": -2.41}]}, "−2": {"guest": 0.88, "atom_that_it_replaces": 2.16, "nearest_neighbours": [{"element": "N", "count": 4, "mean_charge": -2.47, "in_the_perfect_crystal": -2.41}]}}}, "second_code": {"method": "Our DFT code repeated the stable states in r²SCAN as single points on VASP's structures and spins, with its own PAW files and its own energies of the elements. It then searched each for a lower electronic state, with the spin free and the atoms held. The structures, the band edges, any change in a larger supercell and any hydrogen-like estimate are taken from the first calculation, so those aren't checked. For a localised carrier only the closed shell at its structure was repeated, since its energy is taken from that.", "levels_above_valence_band": {"(−1/−2)": {"VASP_eV": 1.75, "dft_eV": 1.72, "difference_as_percent_of_the_gap": -0.6}}, "formation_energy_from_the_elements_in_mid_gap": {"VASP_eV": 0.46, "dft_eV": 0.4, "difference_as_percent": -12.8}, "search_by_charge": {"+4": "It found no state more than 0.05 eV lower.", "−2": "It found no state more than 0.05 eV lower."}}}, "HSE06": {"method": {"name": "HSE06 supercell at one k-point, with the atoms relaxed from where r²SCAN left them after a search in PBEsol, and also from where the other hybrid did, and corrected for its size, with r²SCAN's changes of energy in a larger supercell of 240 atoms", "program": "Our DFT code, after the semilocal runs in VASP 6.6.1, with our own scripts for the search, the relaxations and the size correction", "known_error": "As it's run here, against 18 measured levels of s and p elements on a site (13 in Si or Ge), this method was 0.08 eV off on average, or 9% of the gap (36% at worst), and mostly too high, where guessing mid-gap is 32% off. That passed our mark. The tests of the method as it's run here weren't blind: the calculation, and our rules for which values count, were refined after results on those cases had been seen, though nothing was fitted to them. It usually binds a localised hole less deeply than the study in r²SCAN does."}, "values": {"host_band_gap_eV": 5.04, "stable_charges": [4, 0, -1, -2], "transition_levels": [{"charges": "+4/0", "above_valence_band_eV": 0.36, "below_conduction_band_eV": 4.68}, {"charges": "0/-1", "above_valence_band_eV": 0.66, "below_conduction_band_eV": 4.38}, {"charges": "-1/-2", "above_valence_band_eV": 1.35, "below_conduction_band_eV": 3.69}], "capture_of_a_carrier": {"charge_before": -1, "captures": "electron", "zero_phonon_line_eV": 3.69, "relaxation_energy_eV": 0.86, "mean_phonon_energy_meV": 79, "huang_rhys_factor": 10.9, "classical_barrier_to_nonradiative_capture_eV": 2.31, "emission_peak_if_radiative_eV": 2.83, "emission_width_at_300_K_eV": 0.65}}}, "DD-RSH-CAM": {"method": {"name": "DD-RSH-CAM supercell at one k-point, with the atoms relaxed from where r²SCAN left them after a search in PBEsol, and also from where the other hybrid did, and corrected for its size, with r²SCAN's changes of energy in a larger supercell of 240 atoms", "program": "Our DFT code, after the semilocal runs in VASP 6.6.1, with our own scripts for the search, the relaxations and the size correction", "known_error": "As it's run here, against 16 measured levels of s and p elements on a site (13 in Si or Ge), this method was 0.10 eV off on average, or 10% of the gap (42% at worst), and mostly too high, where guessing mid-gap is 31% off. That passed our mark. It gave no value for 2 more. The tests of the method as it's run here weren't blind: the calculation, and our rules for which values count, were refined after results on those cases had been seen, though nothing was fitted to them. Localised holes have come out over 1 eV too deep, which for Li in MgO is over 150% of the measured depth."}, "values": {"host_band_gap_eV": 5.89, "stable_charges": [4, 2, 0, -1, -2], "further_charges_may_be_stable": true, "transition_levels": [{"charges": "+4/+2", "above_valence_band_eV": 0.92, "below_conduction_band_eV": 4.97}, {"charges": "+2/0", "above_valence_band_eV": 0.95, "below_conduction_band_eV": 4.94}, {"charges": "0/-1", "above_valence_band_eV": 1.32, "below_conduction_band_eV": 4.58}, {"charges": "-1/-2", "above_valence_band_eV": 2.01, "below_conduction_band_eV": 3.88}]}}}, "formation_energy_from_the_elements_in_mid_gap": {"about": "The guest comes from its element at 0 K, and any atom that it replaces returns to its own, so no compound limits their chemical potentials. The Fermi level is in the middle of HSE06's gap, and each method has its own lowest charge there. The elements have r²SCAN's structures and magnetic orders in each method, but for weak moments and moves worth under 0.05 eV, and any change that r²SCAN found in a larger supercell is added in each. Unless it's noted otherwise, the r²SCAN and rev-vdW-DF2 values are VASP's, shifted by our DFT code's difference from it on single points in r²SCAN. The HSE06 value comes from the same code and supercells as its levels, with no dispersion forces. The rev-vdW-DF2 value comes from single points in VASP on r²SCAN's structures and spins, at each charge within 0.5 eV of the lowest in r²SCAN. HSE06's and rev-vdW-DF2's formation energies haven't been checked against measurements.", "r²SCAN": {"program": "VASP, shifted towards our DFT code", "charge": -2, "energy_eV": 0.4}, "HSE06": {"program": "our DFT code", "charge": -2, "energy_eV": 0.4, "by_charge_with_fermi_level_at_valence_band_top_eV": {"+4": 1.99, "0": 3.43, "−1": 4.1, "−2": 5.45}}, "rev-vdW-DF2": {"program": "VASP, shifted towards our DFT code", "charge": -2, "energy_eV": 0.57}, "agreement": {"on_the_sign": "they agree", "spread_eV": 0.17, "spread_as_percent_of_the_mean_size": 37}}, "explaining_quantities": {"about": "These are for the first supercell, and the charges that came out stable, except those whose energy is only an estimate. Each functional relaxes from the last one's structure, and stops once it's predicted to gain under 8 meV more (16 in r²SCAN, after its first step), so distances may be a few hundredths of an Å off its own minimum, or still the last one's. One k-point can split bonds that should be equal, by as much as 6% for a soft centre in a narrow gap, and so a splitting of that size doesn't show a real distortion. A guest's move off its site may be false too. Orbitals are Kohn–Sham ones at the supercell's one k-point, which misses the band edges, and count from that functional's own valence-band top with no correction for the cell's charge, so they aren't transition levels. The nearest atoms needn't all be bonded.", "host_band_edges_on_r²SCAN's_structure_with_the_mean_potentials_aligned": {"r²SCAN": {"valence_band_top_eV": 0.0, "conduction_band_bottom_eV": 4.35}, "HSE06": {"valence_band_top_eV": -0.65, "conduction_band_bottom_eV": 4.43}}, "host_static_permittivity_in_r²SCAN_principal_values": [8.9, 9.5, 9.6], "r²SCAN": {"moments_and_shares": "within VASP's atomic spheres", "nearest_atoms_of_the_replaced_atom_Å": {"N": [1.63, 1.68, 1.71, 1.71]}, "by_charge": {"+4": {"nearest_atoms_Å": {"N": [1.91, 2.0, 2.03], "Al": [2.44]}, "guest_off_its_site_Å": 1.18, "largest_move_of_a_host_atom_Å": 1.86, "the_cell's_moment_μB": 0, "highest_filled_orbital": {"eV": -0.18, "percent_on_the_guest": 0}, "lowest_empty_orbital": {"eV": 1.4, "percent_on_the_guest": 0}}, "-1": {"nearest_atoms_Å": {"N": [2.01, 2.03, 2.04, 2.28]}, "guest_off_its_site_Å": 0.24, "largest_move_of_a_host_atom_Å": 0.42, "percent_of_the_trapped_carrier_on_the_guest": 3}, "-2": {"nearest_atoms_Å": {"N": [2.03, 2.08, 2.11, 2.11]}, "guest_off_its_site_Å": 0.07, "largest_move_of_a_host_atom_Å": 0.43, "the_cell's_moment_μB": 0, "highest_filled_orbital": {"eV": 0.48, "percent_on_the_guest": 3}, "lowest_empty_orbital": {"eV": 5.18, "percent_on_the_guest": 0}}}}, "HSE06": {"moments_and_shares": "Hirshfeld's and Voronoi's, in our DFT code", "nearest_atoms_of_the_replaced_atom_Å": {"N": [1.63, 1.68, 1.71, 1.71]}, "by_charge": {"+4": {"nearest_atoms_Å": {"N": [1.93, 2.0, 2.01], "Al": [2.44]}, "guest_off_its_site_Å": 1.16, "largest_move_of_a_host_atom_Å": 1.84, "the_cell's_moment_μB": 0, "highest_filled_orbital": {"eV": -0.15, "percent_on_the_guest": 1}, "lowest_empty_orbital": {"eV": 2.57, "percent_on_the_guest": 2}}, "0": {"nearest_atoms_Å": {"N": [1.95, 1.98, 2.27, 2.34]}, "guest_off_its_site_Å": 0.32, "largest_move_of_a_host_atom_Å": 0.5, "the_cell's_moment_μB": 2, "moment_on_the_guest_μB": 0.04, "highest_filled_orbital": {"eV": -0.08, "percent_on_the_guest": 4}, "lowest_empty_orbital": {"eV": 1.07, "percent_on_the_guest": 6}}, "-1": {"nearest_atoms_Å": {"N": [2.01, 2.03, 2.04, 2.32]}, "guest_off_its_site_Å": 0.26, "largest_move_of_a_host_atom_Å": 0.44, "the_cell's_moment_μB": 1, "moment_on_the_guest_μB": 0.02, "highest_filled_orbital": {"eV": 0.07, "percent_on_the_guest": 4}, "lowest_empty_orbital": {"eV": 1.67, "percent_on_the_guest": 4}}, "-2": {"nearest_atoms_Å": {"N": [2.04, 2.08, 2.11, 2.11]}, "guest_off_its_site_Å": 0.07, "largest_move_of_a_host_atom_Å": 0.44, "the_cell's_moment_μB": 0, "highest_filled_orbital": {"eV": 0.45, "percent_on_the_guest": 4}, "lowest_empty_orbital": {"eV": 5.87, "percent_on_the_guest": 0}}}}, "DD-RSH-CAM": {"moments_and_shares": "Hirshfeld's and Voronoi's, in our DFT code", "nearest_atoms_of_the_replaced_atom_Å": {"N": [1.63, 1.68, 1.71, 1.71]}, "by_charge": {"+4": {"nearest_atoms_Å": {"N": [1.96, 1.97, 2.0], "Al": [2.45]}, "guest_off_its_site_Å": 1.06, "largest_move_of_a_host_atom_Å": 1.88, "the_cell's_moment_μB": 0, "highest_filled_orbital": {"eV": -0.12, "percent_on_the_guest": 3}, "lowest_empty_orbital": {"eV": 3.69, "percent_on_the_guest": 2}}, "+2": {"nearest_atoms_Å": {"N": [1.84, 1.93, 1.94, 2.19]}, "guest_off_its_site_Å": 0.87, "largest_move_of_a_host_atom_Å": 1.63, "the_cell's_moment_μB": 2, "moment_on_the_guest_μB": 0.03, "highest_filled_orbital": {"eV": 0.15, "percent_on_the_guest": 2}, "lowest_empty_orbital": {"eV": 4.33, "percent_on_the_guest": 4}}, "0": {"nearest_atoms_Å": {"N": [1.95, 1.95, 2.32, 2.39]}, "guest_off_its_site_Å": 0.35, "largest_move_of_a_host_atom_Å": 0.52, "the_cell's_moment_μB": 2, "moment_on_the_guest_μB": 0.04, "highest_filled_orbital": {"eV": -0.08, "percent_on_the_guest": 4}, "lowest_empty_orbital": {"eV": 2.33, "percent_on_the_guest": 7}}, "-1": {"nearest_atoms_Å": {"N": [2.01, 2.04, 2.04, 2.38]}, "guest_off_its_site_Å": 0.3, "largest_move_of_a_host_atom_Å": 0.45, "the_cell's_moment_μB": 1, "moment_on_the_guest_μB": 0.01, "highest_filled_orbital": {"eV": 0.09, "percent_on_the_guest": 4}, "lowest_empty_orbital": {"eV": 2.9, "percent_on_the_guest": 5}}, "-2": {"nearest_atoms_Å": {"N": [2.05, 2.09, 2.12, 2.12]}, "guest_off_its_site_Å": 0.06, "largest_move_of_a_host_atom_Å": 0.44, "the_cell's_moment_μB": 0, "highest_filled_orbital": {"eV": 0.47, "percent_on_the_guest": 4}, "lowest_empty_orbital": {"eV": 6.79, "percent_on_the_guest": 0}}}}}, "structure": {"host": {"relaxed_in": "r²SCAN", "relaxed_by": "our DFT code", "cell": {"a": 9.766, "b": 6.092, "c": 7.183, "beta": 132.7}, "sites": [["Al", "2a", 0, 0, 0], ["Al", "2a", 0.0951, 0, 0.6771], ["Al", "2a", 0.5158, 0, 0.004], ["Al", "4b", 0.2637, 0.2519, 0.5113], ["Al", "4b", 0.3422, 0.2447, 0.1726], ["B", "2a", 0.5887, 0, 0.6741], ["N", "2a", 0.3234, 0, 0.0039], ["N", "2a", 0.4203, 0, 0.671], ["N", "2a", 0.7938, 0, 0.9766], ["N", "2a", 0.9055, 0, 0.6749], ["N", "4b", 0.0727, 0.2707, 0.5221], ["N", "4b", 0.1504, 0.2458, 0.1743]], "starting_structure": "an ordered model of a disordered alloy, made by putting other elements into a structure from the Materials Project or the Crystallography Open Database and relaxing it with the learned potential PET-OMat"}, "defect_in_r²SCAN": {"supercell_vectors_Å": [[9.766, 0.0, 0.005], [4.883, -9.137, 0.003], [-0.018, 0.0, -10.558]], "the_16_nearest_atoms_from_the_guest_by_charge_Å": {"+4": [["N", 1.01, 1.34, -0.9], ["N", -1.72, 0.88, -0.51], ["N", 1.18, 0.92, 1.37], ["Al", 0.64, -0.65, 2.26], ["N", -1.21, -2.07, -0.52], ["Al", -1.88, 0.95, 1.34], ["N", -1.24, -0.61, 2.13], ["Al", -2.01, -0.67, -1.43], ["Al", 0.47, -2.63, -0.27], ["N", 1.23, -2.11, 1.25], ["N", 1.07, 2.42, -1.31], ["Al", -1.9, -2.1, 1.26], ["Al", 0.61, 2.48, 2.2], ["Al", -1.95, 2.46, -1.38], ["Al", 3.05, 0.92, 1.29], ["N", -1.31, -0.6, -3.15]], "-1": [["N", 0.35, 0.0, 1.98], ["N", 0.45, 1.73, -0.97], ["N", 0.45, -1.74, -0.97], ["N", -2.28, 0.0, 0.0], ["N", 2.78, 0.0, 0.03], ["Al", 2.18, 0.0, 1.8], ["Al", 2.27, 1.55, -0.87], ["Al", 2.27, -1.56, -0.87], ["Al", -0.19, 1.54, -2.66], ["Al", -0.19, -1.55, -2.66], ["Al", -0.18, 3.11, 0.02], ["Al", -0.19, -3.11, 0.02], ["Al", -0.19, 1.57, 2.72], ["Al", -0.19, -1.58, 2.72], ["Al", -2.59, 0.0, 1.83], ["Al", -2.68, 1.59, -0.87]], "-2": [["N", -2.03, 0.0, -0.01], ["N", 0.56, 0.0, 2.0], ["N", 0.65, 1.75, -0.99], ["N", 0.65, -1.75, -0.99], ["Al", 2.37, 0.0, 1.79], ["Al", -2.42, 0.0, 1.75], ["N", 2.99, 0.0, 0.02], ["Al", 2.46, 1.55, -0.87], ["Al", 2.46, -1.55, -0.87], ["Al", -2.49, 1.53, -0.84], ["Al", -2.49, -1.53, -0.84], ["Al", -0.02, 1.54, -2.65], ["Al", -0.02, -1.54, -2.65], ["Al", -0.01, 3.09, 0.01], ["Al", -0.01, -3.1, 0.01], ["Al", -0.02, 1.56, 2.7]]}}}, "notes": {"on all the methods": ["Charges from +4 to −2 were calculated, in a supercell of 96 atoms whose images lie 9.8 Å apart. There, at one mean-value k-point, away from Γ, VASP relaxed 101 defect structures with PBEsol, and then, with r²SCAN, the best at each charge that the defect held. A relaxation stops, often at its first step in the second functional, once it is predicted to gain under 4 meV more in the first or 8 meV in the second (16 after its first step), and that gain is counted. One that runs out of steps may have up to 50 meV left. The size correction (after Kumagai and Oba) uses a static permittivity of 8.9 to 9.6 by axis. Of the structures in PBEsol, 48 began from random distortions, at charges of +4, +3, +2, 0, −1 and −2, and 35 of these came to no usable end. Where PBEsol left other forms near the best there, the lowest few were relaxed in r²SCAN too. Last, eleven in PBEsol began from the best structure of a nearby charge. That stage found no clearly lower state that is counted.", "This Li has no valence electron left to give once the defect's charge is −2, so at +4 the further holes are on the host's atoms.", "At a charge of +1 the larger supercell changed the energy by far more than is usual, so the two cells may have relaxed to different structures, and the energies and levels there are less sure.", "Only the nearest neighbours are listed, so longer bonds may be left out.", "Every value leaves out spin–orbit coupling, which in r²SCAN hardly changes the host's gap.", "The host was relaxed with its symmetry kept. On a coarser k-mesh that both codes took, VASP's gap with the supercell's PAW files differs from our DFT code's in HSE06 by −0.005 eV (−0.1%), and in DD-RSH-CAM by −0.019 eV (−0.3%).", "DD-RSH-CAM's share of exact exchange comes from the electronic permittivity in r²SCAN, and wasn't made self-consistent. Fitted to the screening in the random-phase approximation on r²SCAN's bands, its inverse range is 1.45 Å⁻¹.", "The search can still miss a lower structure. In 91 settled defects of a random sample, twelve further random starting structures at each charge that they held lowered the least energy at some Fermi level by over 0.1 eV in 11, in r²SCAN's first supercell. The median of those falls was 0.4 eV (17% of the gap), and the largest 1.9 eV. Counting unstable charges too, 27 of 424 states fell by over 0.1 eV. This record's values include no such further random structures.", "To scale any error here, 0.1 eV is 2% of this crystal's gap in HSE06. The tests and other runs of ours that the methods' notes cite mostly used earlier builds of the programs."], "on r²SCAN": ["Aligned by the mean electrostatic potential, HSE06's valence-band top lies 0.65 eV below r²SCAN's, and its conduction-band bottom 0.08 eV above r²SCAN's, whose gap is 4.35 eV with the supercell's settings. Unless it is said below, a deep level stays put while those edges move, so its depth changes by that edge's shift.", "With r²SCAN, VASP also relaxed the states that are stable or nearly so in a larger supercell, of 240 atoms whose images lie 14.4 Å apart, and corrected them likewise. That changed their energies by −0.63 eV at +4, −0.38 eV at +3, −0.26 eV at +2, −0.64 eV at +1, −0.07 eV at 0, −0.10 eV at −1, −0.08 eV at −1 with the hole trapped and −0.23 eV at −2. The results include those changes, while the structures are the first cell's. Any other charge takes the change of the nearest one that was repeated without a trapped carrier. Counting from the valence-band top, the first cell alone gave (+4/+3) at 0.13 eV; (+3/−1) unsettled at 0.28 eV; (−1/−2) at 1.90 eV. A still larger cell might move (−1/−2) and the formation energy by up to as much again, either way.", "The level (+4/−1) isn't settled, since if the localised hole comes out too deep, it comes out too near the valence band. The crossing (+4/−2) doesn't depend on that, and lies 0.59 eV above the valence-band top. At the level (−1/−2) the hole is localised on a single N (one with 3 Al and 1 Li neighbours). Its energy is taken from the orbital that it empties, in the distorted cell with that orbital filled, since r²SCAN would spread it out, and moves with the valence-band top from r²SCAN to HSE06. It isn't clear whether one of its orbitals shifts with a band edge from r²SCAN to HSE06, which leaves its deepest level unsettled.", "At a charge of −2, it has 4 N at 2.03 to 2.11 Å, where B had 4 N at 1.63 to 1.71 Å. At a charge of +4, it has 3 N at 1.91 to 2.03 Å, where B had 4 N at 1.63 to 1.71 Å (of which 1 N is now 2.95 Å away), and lies 1.2 Å off the site, and one N atom has moved 1.9 Å off its site, and two N have formed a bond of 1.16 Å. At a charge of −1 the defect has the localised hole. 64% of its orbital is on one N. The N's 3 bonds to Al, of 1.80 Å, lengthen by 0.06 Å, and its bond to Li, of 2.03 Å, lengthens by 0.25 Å.", "These energies put the crystal 135 meV per atom above its competing phases of other formulas, so it is taken as level with them, which narrows the chemical potentials' range or fixes them.", "At a charge of −1 the defect can capture an electron from the conduction-band bottom, which frees 3.33 eV. That relaxation includes its change of +0.03 eV from the first supercell to the larger one in r²SCAN, since that cell changed the two charges' energies unequally. Of the first supercell's 0.75 eV, 0.22 eV is the correction for the cell's size, mostly for the ions' polarisation beyond it. The motion and its forces are only those within the cell. By the forces that set off that motion, the phonons' mean energy is 81 meV, and so the Huang–Rhys factor is 9.6. That makes the band 0.59 eV wide at half its height in the cold, and 0.62 eV at 300 K. The two states' parabolas cross 2.1 eV up, which is the classical barrier to capture without light. Any error in HSE06's gap passes into these energies. Stiff modes rule the phonons' mean energy, so the Huang–Rhys factor is a lower bound. The electron is taken from its band's edge, though by this method it first traps itself in this crystal, by perhaps 0.32 eV, which would lower the zero-phonon line by as much. In our tests of an earlier version of this method in GaN, emission peaks were 0.15 to 0.9 eV too low, or 4 to 26% of its gap.", "These numbers aren't settled, and are only for information. Counted from the valence-band top, the runs put the level (+4/−1) at 0.36 eV.", "N₂ is taken as no richer than at 1000 K and 1 bar, and all else is at 0 K. With the Fermi level less than 2.87 eV below the conduction-band bottom its energy is below zero, so it would form until it had pushed the Fermi level back. No growth is in equilibrium with so unstable a crystal. ", "The supercell's shape and volume were held, and the strain around this Li reaches its images, so the formation energies may be too high or too low.", "The size correction reaches 2.9 eV in the first supercell, so the energy at a charge of +4 and +3 is less sure. HSE06 often makes so wide a gap too narrow, by a few tenths of an eV or, in the widest, by over 2 eV, so levels may lie further from one edge or both than is given, and one just inside the true gap may be missed. The edges' error also passes into the formation energies of charged states, and of those with a shallow or localised carrier.", "The chemical potentials rest on energies at 0 K in r²SCAN, by our DFT code, of the elements, the host and any competing phases, each relaxed within its symmetry and searched for lower magnetic states in small cells. Those phases were picked from lists of known and predicted crystals by earlier calculations and learned potentials' estimates, so one may have been missed. Unmeasured cells that seem to be only the host with a little of the guest weren't counted."], "on HSE06": ["Our DFT code then relaxed the perfect cell and nine of the defect's structures in HSE06, on the same lattice. The perfect cell's atoms moved by up to 0.01 Å, which gained 0.01 eV, and the defect's structures were given the same moves beforehand. The valence-band top and the gap of 5.04 eV are HSE06's by our DFT code for the crystal's own cell, whose atoms were relaxed likewise, but on a k-mesh and with its symmetry kept. That narrowed the gap by 0.04 eV.", "At each structure's end our DFT code searched for a lower electronic state, with the net spin free. The atoms were held in that search, so it can miss a state that is lower only once they have moved. For the states that count it found none more than 0.03 eV lower.", "At a charge of +3 the defect was also relaxed from the structure and spin that it has in DD-RSH-CAM, which gave the state that counts, whose gain on relaxing is from there.", "With r²SCAN, VASP also relaxed the states that are stable or nearly so in a larger supercell, of 240 atoms whose images lie 14.4 Å apart, and corrected them likewise. That changed their energies by −0.63 eV at +4, −0.38 eV at +3, −0.26 eV at +2, −0.64 eV at +1, −0.07 eV at 0, −0.08 eV at −1 and −0.23 eV at −2. HSE06 wasn't run in that cell, and its energies at those charges are given the same changes. A still larger cell might move a level by up to as much again, either way. Any other charge takes the change of the nearest one that was repeated without a trapped carrier. Where its own hole is spread and not trapped, that state takes the change of the one without it.", "As the Fermi level rises through the gap, the defect's charge goes from +4 to 0, then −1, then −2. (+4/0) lies 0.36 eV above the valence-band top and 4.68 eV below the conduction-band bottom. It takes more than one electron at once (negative U), and there the charge +3 lies 0.12 eV higher, +2 lies 0.11 eV higher and +1 lies 0.31 eV higher. (0/−1) lies 0.66 eV above the valence-band top and 4.38 eV below the conduction-band bottom. (−1/−2) lies 1.35 eV above the valence-band top and 3.69 eV below the conduction-band bottom.", "Counting from the valence-band top, the study from r²SCAN's energies, in HSE06's gap of 5.08 eV on r²SCAN's structure, has (+4/−1) unsettled at 0.36 eV; (−1/−2) at 1.75 eV. That study's energy at a charge of −1 isn't plain r²SCAN's, whose self-interaction tends to spread a carrier. The trapped hole's energy is taken from its orbital, as calculated in the same structure without that carrier.", "At a charge of −2, it has 4 N at 2.04 to 2.11 Å, where B had 4 N at 1.63 to 1.71 Å. At a charge of −1, with one unpaired electron and 62% of the atoms' spin on one N, it has 4 N at 2.01 to 2.32 Å, where B had 4 N at 1.63 to 1.71 Å, and lies 0.3 Å off the site. At a charge of 0, with two unpaired electrons and 63% of the atoms' spin on two N, it has 4 N at 1.95 to 2.34 Å, where B had 4 N at 1.63 to 1.71 Å, and lies 0.3 Å off the site. At a charge of +4, it has 3 N at 1.93 to 2.01 Å, where B had 4 N at 1.63 to 1.71 Å (of which 1 N is now 2.90 Å away), and lies 1.2 Å off the site, and one N atom has moved 1.8 Å off its site, and two N have formed a bond of 1.11 Å.", "The defect's own relaxation in HSE06 gained 0.14 eV at +4, 0.04 eV at +3, 0.03 eV at +2, 0.03 eV at +1, 0.15 eV at 0, 0.01 eV at −1 and 0.01 eV at −2. With self-interaction taken out, the study in r²SCAN traps a hole 1.75 eV from the valence-band top, at a charge of −1. Methods can differ by half an eV or more on such a carrier, even on one structure.", "At a charge of −1 the defect can capture an electron from the conduction-band bottom, which frees 3.69 eV. The atoms then move, by 1.1 amu^½ Å in mass-weighted distance, and give 0.86 eV to phonons, so the emission peaks at 2.83 eV. That relaxation includes its change of +0.03 eV from the first supercell to the larger one in r²SCAN, since that cell changed the two charges' energies unequally. Of the first supercell's 0.83 eV, 0.22 eV is the correction for the cell's size, mostly for the ions' polarisation beyond it. The motion and its forces are only those within the cell. By the forces that set off that motion, the phonons' mean energy is 79 meV, and so the Huang–Rhys factor is 11. That makes the band 0.62 eV wide at half its height in the cold, and 0.65 eV at 300 K. The two states' parabolas cross 2.3 eV up, which is the classical barrier to capture without light. Any error in HSE06's gap passes into these energies. Stiff modes rule the phonons' mean energy, so the Huang–Rhys factor is a lower bound. This hybrid's light, as it's calculated here, wasn't checked against measurement.", "HSE06 often makes so wide a gap too narrow, by a few tenths of an eV or, in the widest, by over 2 eV, so levels may lie further from one edge or both than is given, and one just inside the true gap may be missed.", "The search can miss holes that are trapped on separate anions, and the hybrid was given a further start for them only where its notes say so, on one choice of atoms. So a state with several holes may lie lower than any here, by some tenths of an eV or more, which would move or add levels on the valence band's side."], "on DD-RSH-CAM": ["Our DFT code then relaxed the perfect cell and nine of the defect's structures in DD-RSH-CAM, on the same lattice. The perfect cell's atoms hardly moved. The valence-band top and the gap of 5.89 eV are DD-RSH-CAM's by our DFT code for the crystal's own cell, whose atoms were relaxed likewise, but on a k-mesh and with its symmetry kept. That hardly changed the gap. DD-RSH-CAM's share of exact exchange falls from 100% at short range to 23% at long range, which is the inverse of the crystal's electronic permittivity, and is half way between at 0.3 Å.", "At each structure's end our DFT code searched for a lower electronic state, with the net spin free. The atoms were held in that search, so it can miss a state that is lower only once they have moved. For the states that count it found none more than 0.03 eV lower.", "At a charge of +3 the defect was also relaxed from the structure and spin that it has in HSE06, which gave no clearly lower state that it holds tightly.", "With r²SCAN, VASP also relaxed the states that are stable or nearly so in a larger supercell, of 240 atoms whose images lie 14.4 Å apart, and corrected them likewise. That changed their energies by −0.63 eV at +4, −0.38 eV at +3, −0.26 eV at +2, −0.64 eV at +1, −0.07 eV at 0, −0.08 eV at −1 and −0.23 eV at −2. DD-RSH-CAM wasn't run in that cell, and its energies at those charges are given the same changes. A still larger cell might move a level by up to as much again, either way. Any other charge takes the change of the nearest one that was repeated without a trapped carrier. Where its own hole is spread and not trapped, that state takes the change of the one without it.", "As the Fermi level rises through the gap, the defect's charge goes from +4 to +2, then 0, then −1, then −2. (+4/+2) lies 0.92 eV above the valence-band top and 4.97 eV below the conduction-band bottom. It takes more than one electron at once, but there the charge +3 lies 0.05 eV higher, so near that a negative U isn't shown. (+2/0) lies 0.95 eV above the valence-band top and 4.94 eV below the conduction-band bottom.", "Counting from the valence-band top, the study from r²SCAN's energies, in HSE06's gap of 5.1 eV, has (+4/−1) unsettled at 0.36 eV; (−1/−2) at 1.75 eV. That puts (−1/−2) 3.33 eV below HSE06's conduction-band bottom. That study's energy at a charge of −1 isn't plain r²SCAN's, whose self-interaction tends to spread a carrier. The trapped hole's energy is taken from its orbital, as calculated in the same structure without that carrier.", "At a charge of −2, it has 4 N at 2.05 to 2.12 Å, where B had 4 N at 1.63 to 1.71 Å. At a charge of −1, with one unpaired electron and 67% of the atoms' spin on one N, it has 4 N at 2.01 to 2.38 Å, where B had 4 N at 1.63 to 1.71 Å, and lies 0.3 Å off the site. At a charge of 0, with two unpaired electrons and 69% of the atoms' spin on two N, it has 3 N at 1.95 to 2.32 Å, where B had 4 N at 1.63 to 1.71 Å (of which 1 N is now 2.39 Å away), and lies 0.4 Å off the site. At a charge of +2, with two unpaired electrons and 60% of the atoms' spin on one N, it has 4 N at 1.84 to 2.19 Å, where B had 4 N at 1.63 to 1.71 Å (of which 1 N is now 2.77 Å away), and lies 0.9 Å off the site, and one N atom has moved 1.6 Å off its site, and two N have formed a bond of 1.29 Å. At a charge of +4, it has 3 N at 1.96 to 2.00 Å, where B had 4 N at 1.63 to 1.71 Å (of which 1 N is now 2.89 Å away), and lies 1.1 Å off the site, and one N atom has moved 1.9 Å off its site, and two N have formed a bond of 1.09 Å.", "The defect's own relaxation in DD-RSH-CAM gained 0.34 eV at +4, 0.24 eV at +3, 0.09 eV at +2, 0.05 eV at +1, 0.31 eV at 0, 0.08 eV at −1 and 0.01 eV at −2. With self-interaction taken out, the study in r²SCAN traps a hole 1.75 eV from the valence-band top, at a charge of −1. Methods can differ by half an eV or more on such a carrier, even on one structure.", "That relaxation includes its change of +0.03 eV from the first supercell to the larger one in r²SCAN, since that cell changed the two charges' energies unequally. Of the first supercell's 0.86 eV, 0.21 eV is the correction for the cell's size, mostly for the ions' polarisation beyond it. The motion and its forces are only those within the cell. By the forces that set off that motion, the phonons' mean energy is 79 meV, and so the Huang–Rhys factor is 11. That makes the band 0.63 eV wide at half its height in the cold, and 0.66 eV at 300 K. The two states' parabolas cross 2.5 eV up, which is the classical barrier to capture without light. Any error in DD-RSH-CAM's gap passes into these energies. Stiff modes rule the phonons' mean energy, so the Huang–Rhys factor is a lower bound. This hybrid's light, as it's calculated here, wasn't checked against measurement.", "The search can miss holes that are trapped on separate anions, and the hybrid was given a further start for them only where its notes say so, on one choice of atoms. So a state with several holes may lie lower than any here, by some tenths of an eV or more, which would move or add levels on the valence band's side."]}, "run_times": ["HSE06 single point, with a search for lower states, in our DFT code, 2 runs (96 atoms): 156 to 188 s each on 8 vCPUs (AMD EPYC, Intel Xeon).", "HSE06 relaxation, with a search for lower states, in our DFT code, 10 runs (96 atoms): 151 to 1,268 s each on 8 vCPUs (AMD EPYC, Intel Xeon).", "HSE06 band edges of the host in our DFT code (16 atoms): 18 s on 16 vCPUs (AMD EPYC).", "HSE06 relaxation of the host's own cell in our DFT code (16 atoms): 50 s on 8 vCPUs (AMD EPYC).", "HSE06 band edges of the host in our DFT code (16 atoms): 128 s on 8 vCPUs (Intel Xeon).", "DD-RSH-CAM single point, with a search for lower states, in our DFT code, 2 runs (96 atoms): 177 to 243 s each on 8 vCPUs (AMD EPYC, Intel Xeon).", "DD-RSH-CAM relaxation, with a search for lower states, in our DFT code, 10 runs (96 atoms): 151 to 4,333 s each on 8 vCPUs (AMD EPYC, Intel Xeon).", "DD-RSH-CAM band edges of the host in our DFT code (16 atoms): 27 s on 16 vCPUs (AMD EPYC).", "DD-RSH-CAM relaxation of the host's own cell in our DFT code (16 atoms): 93 s on 8 vCPUs (AMD EPYC).", "DD-RSH-CAM band edges of the host in our DFT code (16 atoms): 83 s on 8 vCPUs (AMD EPYC).", "HSE06 single point of a reference in our DFT code, 2 runs (1 to 12 atoms): 15 to 19 s each on 8 vCPUs (AMD EPYC, Intel Xeon).", "r²SCAN single point, with a search for lower states, in our DFT code, 4 runs (96 atoms): 30 to 147 s each on 8 vCPUs (AMD EPYC, Intel Xeon).", "r²SCAN single point of a reference in our DFT code, 2 runs (1 to 12 atoms): 3 to 6 s each on 8 vCPUs (AMD EPYC, Intel Xeon)."]}